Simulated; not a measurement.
{"material": "amorphous Ge₄₄S₅₆", "family": "infrared chalcogenide glasses", "design": {"base": "S", "second": "Ge", "second_percent": 44, "third": null, "third_percent": 0, "fourth": null, "fourth_percent": 0}, "nominal_atomic_percent": {"Ge": 44.0, "S": 56.0}, "method": "One cell of this glass, which learned potentials quenched from the melt and DFT then relaxed. One cell's values scatter about the glass's. The melts were cooled under a load, which was chosen to bring six trial glasses near their measured densities. So fast a quench leaves more disorder than a real glass has, and the composition may really crystallise or unmix. VASP then calculated the cells in r²SCAN+rVV10 at one k-point, without spin. A cell counts as relaxed if no force is over 0.15 eV/Å. A learned potential proposes how the ions follow a strain or a field, and directions in which it slides are pinned. That can leave one cell's modulus a fifth too high. The moduli are Voigt's averages, an upper bound. Neighbours are counted within 0.4 Å of the sum of their covalent radii but not across four-membered rings, and their means are over the atoms. The mean bond length averages each kind of bond's median. The formation energy is from the elements' crystals and molecules, whose runs had their own cutoff and k-meshes, with no correction. The electrons' responses are plain r²SCAN's. The spectrum is of independent electrons on a finer mesh, with the empty bands raised by HSE06's shift. Tauc's line is fitted where α is 100,000 to 400,000 per cm. The index is at 1550 nm, from that spectrum alone. The index leaves out the defects' absorption, below the Tauc gap or under 0.25 eV in r²SCAN. A nearly gapless cell's index can be a fifth from the others'.", "check_against_measurements": {"summary": "Against measurements on chalcogenide films and glasses, this method's mean error, and its root-mean-square error in a change, were: density 3% low and 4% (32 cases, and 1 with no value); Young's modulus 14% low and 20% (32 cases); index 7% high and 11% (18 cases); dielectric constant κ 4% high and 24% (8 cases, and 2 with no value); Tauc gap 22% low and 29% (27 cases). Over amorphous materials of all sorts, they were 1% high and 2% for 50 bond lengths, and 1% high and 13% for 53 coordination numbers. Between like materials the Tauc gap did no better than predicting no change. There were too few cases to judge dielectric constant κ. No formation energy or thermal conductivity was compared.", "properties": {"density": {"bar": "met", "least_change_taken_as_resolved": "10%"}, "Young's modulus": {"bar": "missed, with an error in a change of 20%, against a bar of 13% and 44% for predicting no change", "least_change_taken_as_resolved": "22%"}, "refractive index": {"bar": "missed, with an error in a change of 11%, against a bar of 3.5% and 22% for predicting no change", "least_change_taken_as_resolved": "13%"}, "mean bond length": {"bar": "missed, with an error in a change of 2.7% among films, against a bar of 2% and 22% for predicting no change", "least_change_taken_as_resolved": "4%"}, "mean coordination number": {"bar": "missed, with an error in a change of 13% (15% among films), against a bar of 10% and 69% for predicting no change", "least_change_taken_as_resolved": "17%"}}, "failed": {"Tauc gap, between like materials": "an error in a change of 29%, against a bar of 9% and 24% for predicting no change"}}, "atoms_in_the_cell": {"Ge": 44, "S": 56}, "density_g_per_cm3": 3.324, "youngs_modulus_gpa": 32.086, "mean_coordination": 2.8, "mean_bond_length_angstrom": 2.3, "formation_energy_ev_per_atom": -0.226, "static_dielectric_constant": 12.763, "refractive_index": 2.616, "tauc_gap_ev": 1.433, "bulk_modulus_gpa": 19.416, "shear_modulus_gpa": 13.101, "electronic_dielectric_constant": 6.755, "hse06_gap_between_levels_at_gamma_ev": 1.883, "failures": [], "structure_from_the_learned_potential": {"cubic_cell_side_angstrom": 13.55, "positions_angstrom": {"Ge": [[3.156, 0.205, 6.413], [13.139, 3.288, 9.776], [12.432, 6.875, 3.679], [8.706, 7.872, 11.389], [11.321, 3.854, 5.648], [4.279, 6.595, 2.616], [2.348, 6.473, 11.06], [4.244, 0.735, 2.342], [7.603, 2.526, 6.444], [8.679, 11.178, 10.254], [5.664, 6.079, 11.769], [1.627, 4.505, 8.946], [6.46, 6.129, 9.322], [5.64, 7.15, 5.869], [11.715, 9.856, 11.004], [4.007, 2.38, 7.144], [10.289, 3.668, 9.056], [0.552, 11.734, 10.982], [4.835, 4.391, 13.455], [0.536, 10.698, 2.305], [7.005, 3.858, 8.473], [2.233, 12.28, 8.131], [2.358, 3.744, 0.351], [10.182, 0.034, 1.302], [11.537, 8.865, 4.899], [0.788, 5.359, 4.442], [5.487, 10.627, 10.524], [0.89, 1.882, 2.917], [10.716, 12.47, 4.86], [0.812, 7.465, 0.73], [6.506, 9.171, 3.225], [5.054, 0.917, 13.451], [5.943, 12.367, 12.491], [8.276, 0.207, 4.201], [1.709, 0.081, 4.417], [2.779, 12.655, 11.824], [11.187, 0.279, 11.145], [11.297, 6.699, 7.775], [0.852, 10.32, 5.778], [5.78, 0.543, 4.38], [8.879, 6.903, 4.473], [7.515, 12.047, 0.92], [12.912, 2.844, 13.498], [7.01, 0.302, 9.324]], "S": [[7.614, 6.626, 12.835], [8.756, 2.523, 4.555], [8.373, 7.345, 9.264], [2.448, 3.954, 6.926], [8.007, 0.646, 1.779], [0.377, 1.005, 0.96], [5.191, 2.56, 9.023], [0.53, 6.363, 12.367], [11.395, 0.344, 3.096], [9.69, 11.487, 0.685], [8.338, 8.043, 2.629], [0.301, 9.54, 10.481], [10.523, 10.495, 9.228], [5.74, 5.114, 1.894], [7.856, 9.872, 11.883], [10.895, 8.018, 11.956], [3.068, 4.383, 10.712], [6.291, 2.728, 13.038], [10.963, 10.525, 3.568], [3.14, 1.283, 12.315], [12.185, 11.776, 12.281], [11.77, 2.157, 8.324], [2.787, 12.532, 2.773], [0.152, 1.936, 11.435], [6.646, 11.374, 2.91], [12.29, 7.521, 1.513], [1.417, 6.741, 9.029], [1.606, 9.477, 0.559], [0.079, 12.409, 5.344], [8.403, 3.044, 10.073], [10.479, 5.492, 3.776], [3.816, 6.457, 4.806], [9.69, 4.909, 7.311], [2.482, 10.214, 7.308], [3.944, 11.381, 13.213], [8.164, 0.557, 7.294], [6.208, 9.244, 5.437], [11.595, 4.824, 10.43], [4.029, 7.728, 11.793], [7.189, 5.671, 5.231], [4.955, 7.16, 8.01], [0.255, 12.808, 9.022], [12.642, 9.429, 6.782], [2.202, 5.934, 1.833], [4.723, 8.678, 1.976], [3.039, 2.752, 2.573], [9.725, 8.159, 6.137], [10.695, 1.44, 13.166], [8.8, 13.189, 11.135], [1.381, 9.244, 3.927], [13.1, 3.606, 3.371], [7.031, 11.319, 8.768], [12.899, 5.397, 6.577], [4.964, 12.62, 5.88], [3.839, 12.54, 9.76], [5.466, 2.683, 5.388]]}}, "structure_relaxed_by_dft": {"cubic_cell_side_angstrom": 13.56, "positions_angstrom": {"Ge": [[3.141, 0.312, 6.495], [13.24, 3.243, 9.661], [12.445, 6.793, 3.669], [8.512, 7.85, 11.44], [11.491, 4.12, 5.838], [4.116, 6.755, 2.648], [2.273, 6.488, 11.075], [4.382, 0.777, 2.45], [8.734, 2.303, 6.886], [8.319, 11.106, 10.334], [5.584, 6.006, 11.692], [1.658, 4.511, 8.863], [6.48, 5.956, 9.283], [5.648, 7.149, 5.888], [11.429, 9.761, 10.894], [4.094, 2.466, 7.028], [10.204, 3.368, 8.645], [0.671, 11.162, 10.851], [4.872, 4.408, 13.517], [0.404, 10.867, 2.437], [7.066, 3.719, 8.312], [2.198, 12.438, 8.264], [2.507, 3.378, 0.023], [10.229, 13.481, 1.202], [11.679, 8.814, 4.898], [0.933, 5.301, 4.191], [4.98, 10.936, 10.6], [1.013, 1.895, 2.808], [10.92, 12.298, 4.645], [0.694, 7.527, 0.718], [6.404, 9.217, 3.222], [5.325, 1.059, 0.091], [5.831, 12.423, 12.636], [8.32, 0.165, 4.275], [1.779, 0.183, 4.434], [2.341, 12.962, 12.218], [11.136, 0.033, 11.017], [11.766, 6.521, 8.41], [0.927, 10.417, 5.849], [5.842, 0.744, 4.528], [8.868, 7.073, 4.462], [7.499, 12.034, 0.958], [13.032, 2.75, 13.355], [7.089, 0.395, 9.435]], "S": [[7.465, 6.536, 12.851], [8.959, 2.373, 4.675], [8.343, 7.26, 9.313], [2.496, 4.022, 6.857], [8.11, 0.599, 1.806], [0.506, 0.923, 0.868], [5.204, 2.522, 8.955], [0.444, 6.413, 12.354], [11.511, 0.241, 2.951], [9.646, 11.38, 0.692], [8.178, 8.036, 2.551], [13.317, 9.151, 10.044], [10.088, 10.389, 9.217], [5.605, 5.277, 1.949], [7.483, 9.778, 11.925], [10.629, 8.065, 12.104], [3.038, 4.408, 10.68], [6.567, 2.906, 13.454], [11.409, 10.384, 3.315], [3.524, 1.587, 12.427], [12.149, 11.581, 12.093], [12.061, 2.122, 8.109], [2.91, 12.63, 2.833], [0.241, 1.836, 11.283], [6.604, 11.417, 2.944], [12.186, 7.281, 1.479], [1.403, 6.73, 8.997], [1.267, 9.61, 0.554], [0.121, 12.502, 5.358], [8.444, 3.052, 10.08], [10.448, 5.579, 3.816], [3.767, 6.537, 4.851], [9.953, 5.248, 7.379], [2.561, 10.365, 7.388], [3.846, 11.627, 13.418], [8.224, 0.207, 7.389], [6.148, 9.27, 5.442], [11.607, 4.675, 10.231], [3.97, 7.695, 11.838], [7.291, 5.744, 5.328], [4.962, 7.084, 8.015], [0.16, 12.63, 9.032], [12.666, 9.541, 6.768], [2.074, 6.074, 1.885], [4.58, 8.83, 1.995], [3.109, 2.768, 2.418], [9.69, 8.509, 5.927], [10.796, 1.277, 13.072], [8.735, 13.068, 11.29], [1.444, 9.391, 3.97], [13.197, 3.594, 3.177], [6.658, 11.43, 8.895], [13.13, 5.593, 6.682], [4.971, 12.751, 5.926], [3.655, 12.899, 9.964], [5.449, 2.863, 5.318]]}}, "run_times": ["melt and quench on a learned NEP in LAMMPS, and an anneal on PET-MAD-S 1.6, 6 runs (100 atoms): 824 to 1,385 s each on 4 vCPUs (AMD EPYC, Intel Xeon).", "r²SCAN+rVV10 relaxation in VASP, 6 runs (100 atoms): 644 to 1,295 s each on 16 vCPUs (AMD EPYC).", "r²SCAN response to a field in VASP, 4 runs (100 atoms): 973 to 3,380 s each on 16 vCPUs (AMD EPYC, Intel Xeon).", "r²SCAN+rVV10 force constants in VASP, 4 runs (100 atoms): 500 to 711 s each on 16 vCPUs (AMD EPYC, Intel Xeon).", "r²SCAN+rVV10 elastic constants in VASP, 6 runs (100 atoms): 624 to 1,193 s each on 16 vCPUs (AMD EPYC, Intel Xeon).", "HSE06 levels in VASP, 4 runs (100 atoms): 107 to 169 s each on 16 vCPUs (AMD EPYC, Intel Xeon).", "r²SCAN optical spectrum in VASP, 4 runs (100 atoms): 321 to 761 s each on 16 vCPUs (AMD EPYC, Intel Xeon)."]}